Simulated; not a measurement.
{"formula": "V5W3O20", "space_group": "P1", "property": "surface energy and band edges", "of": {"face": "(0 1 0)", "terminations": ["O, with O at 0.12 Å and VWO2 at 0.64 Å beneath it as cut", "2 O, with VWO2 at 0.56 Å beneath it as cut"]}, "method": {"name": "r²SCAN+U (U = 1 eV on V and 3 eV on W) on a slab", "program": "dft"}, "notes": ["The cut breaks 4.0 V–O (1.98 to 1.99 Å) and 4.0 W–O (1.88 to 1.93 Å) bonds per nm², for the two new faces together.", "The slab's two sides differ, so its energy and stress are their means, and any pair of numbers is in the order of the terminations.", "With a U, the d or f electrons at a face may have several states, and no other was sought.", "The slab is bare and stoichiometric. A learned potential (PET-OMat) chose its cut.", "The values leave out spin–orbit coupling.", "The remaining notes are on the crystal's structure and ground state.", "r²SCAN+U can choose the wrong magnetic order, or give one to a crystal that really has none.", "A U can give moments to a compound with one d electron that really has none, as it does the metal SrVO₃, and VO₂, whose ions really pair."], "caution": "Some of these results are doubtful; see the notes after them.", "structure": {"cell": {"a": 3.942, "b": 7.429, "c": 12.673, "alpha": 73.14, "beta": 89.31, "gamma": 89.91}, "sites": [["V", "1a", 0, 0, 0], ["V", "1a", 0.0118, 0.5112, 0.9829], ["V", "1a", 0.0206, 0.0081, 0.4862], ["V", "1a", 0.8245, 0.3417, 0.8028], ["V", "1a", 0.8318, 0.8564, 0.2914], ["W", "1a", 0.8414, 0.8564, 0.7863], ["W", "1a", 0.8494, 0.3599, 0.2839], ["W", "1a", 0.9937, 0.5047, 0.5007], ["O", "1a", 0.3986, 0.8546, 0.7892], ["O", "1a", 0.4048, 0.3576, 0.2916], ["O", "1a", 0.4067, 0.0088, 0.9874], ["O", "1a", 0.4238, 0.3529, 0.7936], ["O", "1a", 0.4251, 0.857, 0.29], ["O", "1a", 0.4179, 0.507, 0.9887], ["O", "1a", 0.4264, 0.0067, 0.4909], ["O", "1a", 0.438, 0.5054, 0.4963], ["O", "1a", 0.9097, 0.0988, 0.8083], ["O", "1a", 0.9094, 0.2671, 0.9533], ["O", "1a", 0.915, 0.5886, 0.8207], ["O", "1a", 0.9122, 0.4328, 0.1404], ["O", "1a", 0.9168, 0.7842, 0.9524], ["O", "1a", 0.9157, 0.9225, 0.6413], ["O", "1a", 0.9227, 0.7666, 0.4573], ["O", "1a", 0.9228, 0.2787, 0.4628], ["O", "1a", 0.9239, 0.5837, 0.3253], ["O", "1a", 0.9273, 0.4377, 0.6468], ["O", "1a", 0.9268, 0.9329, 0.1365], ["O", "1a", 0.926, 0.0974, 0.3239]], "relaxed_in": "r²SCAN+U (U = 1 eV on V and 3 eV on W)", "starting_structure": "a calculated one from the Alexandria database", "slab": {"atoms": 84, "thickness_A": 21.3, "surface_cell": {"a": 3.94, "b": 12.67, "gamma": 90.7}}}, "values": {"mean_surface_energy_J_per_m2": null, "ionisation_energy_eV": null, "electron_affinity_eV": null}, "ground_state": {"method": "r²SCAN+U", "program": "dft", "energy_above_hull_meV_per_atom": 26, "magnetic_order": "ferromagnetic", "kind_of_order_is_decided_in_this_method": false}, "notes_on_the_results": {"notes": ["Those differ slightly, which adds to the error of any difference between the runs, and can by itself fail a check.", "As cut, the slab has an electric field inside, from a polar cut or from charge that passes between its sides, and it wasn't relaxed. Another termination of this face needn't have one. Such a field tilts a slab's levels, and makes its energy depend on its thickness. So its figures are unreliable, and none is given as a value.", "The remaining notes are on the crystal's structure and ground state.", "The magnetic order is undecided, since the lowest states are too close to rank with confidence.", "The gap depends on the order: in r²SCAN+U and on the same k-points, another state, with opposed spins and no net moment, has a gap that is 0.13 eV wider."], "on_the_method": {"known_error": "None applies, since it gives no value."}}, "run_times": {"this_property": ["The learned potential PET-OMat, first guess at the structure, which DFT may not use (28 atoms): 12 s on 4 vCPUs (Intel Xeon).", "The learned potential PET-OMat, screening and relaxations of candidate slabs, 6 runs: from 1.8 min (at most 96 atoms, 1 face) to 7.9 min (at most 96 atoms, 11 faces) on 16 vCPUs (AMD EPYC), summing to 20 min.", "r²SCAN+U single point, 4 runs (spin-polarised, cell with vacuum): from 52 min (112 atoms, 16 k-points) to 2.3 h (84 atoms, 70 k-points) on 32 vCPUs, summing to 7.1 h.", "r²SCAN+U single point (84 atoms, 24 k-points, spin-polarised, cell with vacuum): 94 min on 16 vCPUs (AMD EPYC).", "r²SCAN+U single point, 19 runs (spin-polarised): from 64 s (56 atoms, 12 k-points, cell with vacuum) to 23 min (140 atoms, 12 k-points, cell with vacuum) on 16 vCPUs, summing to 2.0 h.", "r²SCAN+U single point, 2 runs (spin-polarised): 12 min (56 atoms, 336 k-points) and 19 min (140 atoms, 40 k-points, cell with vacuum) on 32 vCPUs (Intel Xeon).", "r²SCAN+U relaxation in a fixed cell, 6 runs (spin-polarised): from 2.7 min (28 atoms, 120 k-points, 9 steps) to 13 min (84 atoms, 30 k-points, cell with vacuum, 6 steps) on 16 vCPUs, summing to 36 min.", "r²SCAN+U relaxation in a fixed cell (84 atoms, 12 k-points, spin-polarised, cell with vacuum, 10 steps): 88 min on 16 vCPUs (AMD EPYC).", "r²SCAN+U single point with band energies, 4 runs (spin-polarised): from 23 s (28 atoms, 24 k-points, bands at 1 k-point) to 12 min (84 atoms, 70 k-points, bands at 26 k-points, cell with vacuum) on 16 vCPUs, summing to 21 min.", "HSE06 single point with band energies (28 atoms, 24 k-points, bands at 3 k-points, spin-polarised): 2.8 min on 16 vCPUs (AMD EPYC).", "HSE06 single point, unfinished (56 atoms, 12 k-points, spin-polarised, cell with vacuum): 20 h on 16 vCPUs (AMD EPYC).", "HSE06 single point (84 atoms, 6 k-points, spin-polarised, cell with vacuum): 3.0 h on 32 vCPUs (Intel Xeon).", "r²SCAN+U single point, out of memory (140 atoms, 40 k-points, spin-polarised, cell with vacuum): 15 s on 32 vCPUs (Intel Xeon).", "Together these used 762 vCPU-hours.", "These runs were for 6 cuts of its faces together."]}}